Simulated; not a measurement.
{"formula": "YPd2In", "space_group": "Fm-3m", "property": "surface energy and work function", "of": {"face": "(1 1 1)", "termination": "half a plane of In, with Pd at 0.97 Å beneath it as cut"}, "method": {"name": "r²SCAN on a slab", "program": "dft", "known_error": "In our r²SCAN tests, work functions were 0.2 eV too low on average and up to 0.7 (37 faces of 16 crystals), and five elements' mean surface energies within 21% of measurement; compounds' are untested."}, "notes": ["The surface stress is rough: in our test on one face of a metal, it went from 0.8 to 1.9 N/m with the mesh and the thickness.", "The cut leaves half of one plane on each side, and a face that ends in a whole plane can have very different values.", "The cut breaks 20.3 Pd–In (2.92 Å), 15.2 Pd–Pd (3.38 Å), 15.2 Y–In (3.38 Å) and 10.1 Y–Pd (2.92 Å) bonds per nm², for the two new faces together.", "The slab is bare and stoichiometric. A learned potential (PET-OMat) chose its cut and starting positions, from which r²SCAN relaxed it. A reconstruction may have been missed, and no other thickness was tried.", "The remaining notes are on the crystal's structure and ground state.", "A real form can lie above another if it is made at high pressure or temperature. DFT can also misrank two forms, as r²SCAN puts rutile above anatase, and hcp Co above bcc."], "structure": {"cell": {"a": 6.751}, "sites": [["Y", "4a", 0, 0, 0], ["Pd", "8c", 0.25, 0.25, 0.25], ["In", "4b", 0.5, 0.5, 0.5]], "relaxed_in": "r²SCAN", "starting_structure": "a calculated one from the Materials Project", "slab": {"atoms": 32, "thickness_A": 15.6, "surface_cell": {"a": 4.77, "b": 8.27, "gamma": 90.0}}}, "values": {"surface_energy_J_per_m2": 1.34, "work_function_eV": 4.29, "tensile_surface_stress_averaged_over_directions_N_per_m": 0.6, "outer_atoms_move_out_from_slab_middle_A": {"In": -0.17}}, "ground_state": {"method": "r²SCAN", "program": "dft", "energy_above_hull_meV_per_atom": 10, "magnetic_order": "none"}, "notes_on_the_results": {"notes": ["Another cut of this face gives 1.37 J/m², as the mean of its two sides.", "The remaining notes are on the crystal's structure and ground state.", "The crystal lies 10 meV per atom above another structure of this formula, one built by analogy in space group P6_3/mmc."]}, "run_times": {"this_property": ["The learned potential PET-OMat, first guess at the structure, which DFT may not use (4 atoms): 8 s on 4 vCPUs (AMD EPYC).", "The learned potential PET-OMat, screening and relaxations of candidate slabs, 3 runs (at most 112 atoms): from 38 s (1 face) to 86 s (8 faces) on 16 vCPUs (AMD EPYC), summing to 2.8 min.", "r²SCAN relaxation in a fixed cell, 5 runs (cell with vacuum): from 29 s (16 atoms, 64 k-points, 4 steps) to 97 s (40 atoms, 32 k-points, 5 steps) on 16 vCPUs (Intel Xeon), summing to 4.0 min.", "r²SCAN single point, 7 runs: from 15 s (16 atoms, 144 k-points, cell with vacuum) to 68 s (40 atoms, 72 k-points, cell with vacuum) on 16 vCPUs, summing to 4.8 min.", "r²SCAN single point, 3 runs (4 atoms): from 38 s (2,448 k-points) to 69 s (2,688 k-points) on 4 vCPUs (Intel Xeon), summing to 2.5 min.", "Together these used 3.3 vCPU-hours.", "These runs were for 5 cuts of its faces together."]}}